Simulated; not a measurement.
{"formula": "Ti4VRh3", "space_group": "I4/mmm", "property": "surface energy and work function", "of": {"face": "(1 0 1)", "termination": "half a plane of V, with Ti at 0.50 Å beneath it as cut"}, "method": {"name": "r²SCAN on a slab", "program": "dft", "known_error": "In our r²SCAN tests, work functions were 0.2 eV too low on average and up to 0.7 (37 faces of 16 crystals), and five elements' mean surface energies within 21% of measurement; compounds' are untested."}, "notes": ["The surface stress is rough: in our test on one face of a metal, it went from 0.8 to 1.9 N/m with the mesh and the thickness.", "The cut leaves half of one plane on each side, and a face that ends in a whole plane can have very different values.", "The cut breaks 21.1 Ti–Rh (2.65 to 2.70 Å), 17.6 Ti–Ti (3.00 to 3.08 Å), 14.1 Ti–V (2.65 Å), 10.6 V–Rh (3.08 to 3.09 Å) and 7.0 Rh–Rh (3.08 Å) bonds per nm², for the two new faces together.", "The slab is bare and stoichiometric. A learned potential (PET-OMat) chose its cut and starting positions, from which r²SCAN relaxed it. A reconstruction may have been missed, and no other thickness was tried."], "values": {"surface_energy_J_per_m2": 2.62, "work_function_eV": 3.64, "tensile_surface_stress_averaged_over_directions_N_per_m": 1.6, "outer_atoms_move_out_from_slab_middle_A": {"V": -0.3}}, "structure": {"cell": {"a": 4.355, "c": 12.296}, "sites": [["Ti", "8g", 0, 0.5, 0.1222], ["V", "2a", 0, 0, 0], ["Rh", "2b", 0, 0, 0.5], ["Rh", "4e", 0, 0, 0.2514]], "relaxed_in": "r²SCAN", "starting_structure": "a guess, made by putting other elements into another crystal's structure, and relaxing or resizing it with learned potentials", "slab": {"atoms": 48, "thickness_A": 12.3, "surface_cell": {"a": 6.88, "b": 8.71, "gamma": 71.5}}}, "ground_state": {"method": "r²SCAN", "program": "dft", "energy_above_hull_meV_per_atom": 0, "magnetic_order": "none"}, "notes_on_the_results": {"notes": ["Another cut of this face gives 2.48 J/m², as the mean of its two sides.", "Another cut of this face gives 2.54 J/m², as the mean of its two sides."]}, "run_times": {"this_property": ["The learned potential PET-OMat, first guess at the structure, which DFT may not use (8 atoms): 9 s on 4 vCPUs (AMD EPYC).", "The learned potential PET-OMat, screening and relaxations of candidate slabs, 3 runs (at most 112 atoms): from 47 s (1 face) to 2.2 min (14 faces) on 16 vCPUs (AMD EPYC), summing to 3.9 min.", "r²SCAN relaxation in a fixed cell, 6 runs (cell with vacuum): from 11 s (24 atoms, 81 k-points, 4 steps) to 4.5 min (48 atoms, 30 k-points, 11 steps) on 16 vCPUs, summing to 11 min.", "r²SCAN single point, 7 runs: from 15 s (24 atoms, 169 k-points, cell with vacuum) to 3.2 min (48 atoms, 56 k-points, cell with vacuum) on 16 vCPUs, summing to 8.5 min.", "r²SCAN single point, 3 runs (8 atoms): from 43 s (1,859 k-points) to 68 s (1,664 k-points) on 4 vCPUs (AMD EPYC), summing to 2.8 min.", "Together these used 6.3 vCPU-hours.", "These runs were for 6 cuts of its faces together."]}}